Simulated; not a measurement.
{"formula": "AgZnFeF6", "space_group": "P-31c", "property": "relaxed structure and formation energy", "method": {"name": "r²SCAN+U (U = 2.5 eV on Fe)", "program": "dft", "known_error": "On oxides and halides with a U in our tests, it missed measured formation enthalpies by 0.03 eV per atom and volumes by 1% on average. Its competing phases and elements may have used any of our builds. Put on one zero, their energies agreed within 0.13 meV per atom in nine of ten, but about one magnetic run in fifty ended in another state."}, "notes": ["A learned potential took the relaxation's first steps, and DFT finished it. No distortion of lower symmetry was looked for, except any that an order of spins or orbitals brings, so the crystal may be unstable against one.", "The hull is built from a list of measured and predicted phases of these elements, in the same method. Most of those were relaxed by a learned potential and then loosely by DFT, which in a few left the potential's cell as it was.", "The energies of the metals with a U, and of O₂, F₂ and Cl₂, each have a shift that is fitted to measured formation enthalpies.", "In our tests on fluorides of Cr and Co, the method favoured the metal's higher valence by about 0.2 eV per metal atom, which bears on the energy above the hull.", "The formation energy is relative to fcc Ag, hcp Zn, Fe's fitted energy and F₂'s fitted energy.", "Our list of phases has no other structure of this formula, so none was compared.", "Its gap is called direct or indirect in the zone of the magnetic cell, which is twice as large as the crystal's primitive cell and folds its bands.", "In our tests on five chlorides and bromides, the gap in r²SCAN with a U was up to 1.5 eV too narrow. We have tested no fluoride, whose gap may be several eV too narrow.", "r²SCAN+U can choose the wrong magnetic order, or give one to a crystal that really has none."], "structure": {"cell": {"a": 5.319, "c": 10.102}, "sites": [["Ag", "2b", 0, 0, 0], ["Zn", "2c", "1/3", "2/3", 0.25], ["Fe", "2d", "2/3", "1/3", 0.25], ["F", "12i", 0.0119, 0.3786, 0.6441]], "relaxed_in": "r²SCAN+U (U = 2.5 eV on Fe)", "before_relaxation": {"source": "a calculated one from the Alexandria database", "space_group": "P-31c", "cell": {"a": 5.412, "c": 10.293}, "sites": [["Ag", "2b", 0, 0, 0], ["Zn", "2c", "1/3", "2/3", 0.25], ["Fe", "2d", "2/3", "1/3", 0.25], ["F", "12i", 0.0143, 0.38, 0.645]]}}, "values": {"formation_energy_eV_per_atom": -2.282, "energy_above_hull_meV_per_atom": 31, "band_gap_eV": 1.9, "gap_is_direct": true, "least_direct_gap_eV": 1.9, "density_g_per_cm3": 4.6, "volume_Å3_per_atom": 13.75, "magnetic_order": "antiferromagnetic", "kind_of_order_is_decided_in_this_method": true, "net_moment_μB_per_formula_unit": 0.0, "dimensions_of_bonding": 3, "is_polar": false, "nearest_neighbours_Å": {"Fe–F": 1.95, "Zn–F": 2.03, "Ag–F": 2.46}, "neighbours": {"Ag": "6 F at 2.46 Å [AgF₆ octahedron]", "Zn": "6 F at 2.03 Å [ZnF₆ octahedron, angles 77 to 95°]", "Fe": "6 F at 1.95 Å [FeF₆ octahedron, angles 81 to 94°]", "F": "1 Fe at 1.95 Å, 1 Zn at 2.03 Å (Fe–F–Zn 101°) and 1 Ag at 2.46 Å"}, "shortest_distances_of_other_pairs_Å": {"Zn–Fe": 3.07, "Ag–Zn": 3.98, "Ag–Fe": 3.98}, "lowest_mixture_of_other_formulas": [{"formula": "Ag2FeF5", "space_group": "Immm", "share_of_atoms": 0.444, "formation_energy_eV_per_atom": -1.932, "structure_is_by_analogy": true}, {"formula": "ZnF2", "space_group": "P4_2/mnm", "share_of_atoms": 0.333, "formation_energy_eV_per_atom": -2.605, "structure_is_from": "the Materials Project"}, {"formula": "FeF3", "space_group": "R-3c", "share_of_atoms": 0.222, "formation_energy_eV_per_atom": -2.638, "structure_is_from": "the Materials Project"}], "energy_above_that_mixture_meV_per_atom": 31}, "notes_on_the_results": {"notes": ["Through its 6 F, Ag shares corners with 6 Zn and 6 Fe. Through its 6 F, Zn shares edges with 3 Fe, and corners with 6 Ag. Through its 6 F, Fe shares edges with 3 Zn, and corners with 6 Ag.", "Occupations of the d shells' natural orbitals, out of 1 for each spin, with U = 2.5 eV on Fe: Fe, majority 0.99 × 5 and minority 0.21 × 2, 0.09 × 2, 0.07."]}, "run_times": {"relaxation_and_ground_state": ["The learned potential PET-OMat, first guess at the structure, which DFT may not use (18 atoms): 9 s on 4 vCPUs (AMD EPYC).", "r²SCAN+U single point, 6 runs (18 atoms, spin-polarised): from 9 s (48 k-points, light settings) to 18 s (96 k-points, light settings) on 4 vCPUs (AMD EPYC), summing to 84 s.", "r²SCAN+U single point, 7 runs (spin-polarised): from 11 s (36 atoms, 24 k-points, light settings) to 48 s (36 atoms, 96 k-points) on 16 vCPUs (AMD EPYC), summing to 2.2 min.", "r²SCAN+U relaxation (18 atoms, 48 k-points, spin-polarised, 7 steps): 11 s on 16 vCPUs (AMD EPYC).", "r²SCAN+U single point (18 atoms, 48 k-points, light settings): 10 s on 4 vCPUs (AMD EPYC).", "r²SCAN+U single point with band energies, 3 runs (36 atoms, 96 k-points, spin-polarised): from 34 s (bands at 10 k-points) to 57 s (bands at 54 k-points) on 16 vCPUs (AMD EPYC), summing to 2.3 min.", "Together these used 82 vCPU-minutes."]}}